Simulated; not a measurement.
{"fragment": "CF3C(O)CHC(CF)O", "formula": "C5HO2F4", "face": "θ-CuAl₂(101)", "about": "Part of a network of reactions for the thermal atomic layer deposition of CuAl2 on itself. The slab was cut from the crystal at rev-vdW-DF2's lattice (a = 6.044, c = 4.870 Å), and is 6.3 Å thick, with its lowest 42% of atoms held and Al and Cu outermost. In rev-vdW-DF2 its surface energy is 20% above that of the lowest face that was tried, (001), at chemical potentials midway between those of the film's equilibria with its two neighbouring solids. In rev-vdW-DF2's tests of this slab with Cl, CO and an adatom, a finer k-mesh than the energies' moved an energy of adsorption by up to 0.03 eV (2.5%), a wider cell (where the site was the same) by 0.01 eV (1.1%), and more held layers by 0.11 eV (10.4%), where the percentages are of those energies' mean size. By rev-vdW-DF2's static energies this ending would take up more Al even at the film's Al-poor limit, so a lone fragment here binds to a face that would probably be partly covered. The film is taken to be this form of the crystal, though it may grow in another, or be amorphous.", "method": "Plane-wave PAW DFT. rev-vdW-DF2 made the structures and vibrations, from starts that learned potentials proposed, and r²SCAN+rVV10, optB88-vdW and RPBE are single points on those structures. optB88-vdW is close kin to rev-vdW-DF2, so their agreement shows little, and RPBE has no dispersion, so it binds large fragments too weakly. A star marks what is adsorbed. Each fragment is alone in its cell on a clean face, where a film that grows is crowded and rough. Energies are electronic, with no zero-point energy unless they say so. The slab is Al64Cu32, with its lowest 40 atoms held, in a cell of 1.88 nm² by 25 Å, with a dipole correction. Its k-mesh is 2×2 shifted for structures and 2×2 shifted for energies, which are extrapolated from a Gaussian smearing of 0.2 eV. Each energy had a search for lower electronic states. rev-vdW-DF2's also tested for a magnet, and the other methods have spin only where it found one. Free molecules and solids were relaxed in rev-vdW-DF2 too, in cells and meshes of their own, and each method has one cutoff for them and the slab. Atoms count as bonded within 1.22 times the sum of their covalent radii plus 0.1 Å, and hollows of different stacking aren't told apart. Wavenumbers are with the slab held still, so by the reduced mass the stretch of a bond to one of its atoms is too low, by up to about half where that atom is much the lighter.", "search": "The learned potential PET-MAD relaxed 112 starts, which were made by docking it at random sites. It then tried 96 changes to the lowest. Another learned potential relaxed 144 more starts. DFT relaxed 4 of the proposed structures.", "known_errors": ["Against 9 binding energies of H, O and small molecules on Ru, Rh and Ir, derived from measurements, the mean absolute error was 0.33 eV (29% of the mean size) in rev-vdW-DF2, 0.49 (43%) in r²SCAN+rVV10, 0.33 (29%) in optB88-vdW and 0.29 (25%) in RPBE. In rev-vdW-DF2, all of them were too strong. RPBE's error is mostly that of NH₃ and two alkanes, which it binds too weakly or not at all. In rev-vdW-DF2, 7 differences between them of over 0.2 eV (0.61 on average) were 25% off, and 100% had the right sign. So rev-vdW-DF2 missed our pass mark (0.2 eV and 25%, with differences under 50% off and 85% right in sign). Trends between faces are barely tested. No measured case had a halogen, a precursor or a large ligand, or was on Mo or a compound.", "A random 75 early fragments were searched again, about three times as hard and from another seed. In rev-vdW-DF2 that found a state over 0.1 eV lower (3% of a mean formation energy) in 6 of them, by at most 0.8 eV. The larger ones among them had had about 50 to 65 starts on PET-MAD, where later ones have 112."], "first_starts_that_became_something_else_on_PET-MAD": {"CC(O)CHC(CF3)O* + F*": 15, "CF2C(O)CHC(CF)O* + F*": 10, "CCCHC(CF3)O* + F* + O*": 4, "CC(O)CHC(CF2)O* + 2 F*": 4, "others": 3}, "formation_energy_eV": {"reaction": "2 H2O(g) + 5 CH4(g) + 4 HF(g) → CF3C(O)CHC(CF)O* + 13.5 H2(g)", "rev-vdW-DF2": 7.18, "r²SCAN+rVV10": 7.93, "optB88-vdW": 6.74, "RPBE": 9.71, "range": "2.97 eV, 38% of their mean size (1.19 eV without RPBE)", "signs": "agree"}, "in_rev-vdW-DF2": {"bonded": "O to 2 Al; C to 1 Al and 1 Cu; O to 1 Al", "bonds_to_the_slab_Å": {"O1–Al(s)": [1.92, 1.98], "C3–Al(s)": [2.02], "C3–Cu(s)": [2.22], "O8–Al(s)": [1.8]}, "own_bonds_Å": {"O1–C2": 1.38, "C2–C3": 1.39, "C3–F4": 1.39, "C2–C5": 1.43, "C5–C7": 1.36, "C7–O8": 1.33, "C7–C9": 1.52, "C9–F10": 1.36, "C9–F11": 1.35, "C9–F12": 1.35}, "bader_charge_e": -2.51, "bader_charges_e": {"O1": -1.45, "C2": 0.48, "C3": -0.16, "F4": -0.64, "C5": -0.0, "C7": 0.63, "O8": -1.33, "C9": 1.74, "F10": -0.63, "F11": -0.62, "F12": -0.63}, "work_function_eV": {"clean": 4.58, "with_it": 4.88}, "d_band_centre_of_the_bonded_atoms_when_clean_eV": -3.3, "largest_move_of_a_slab_atom_Å": 0.4, "poses_and_their_eV_above_it_on_the_structures_mesh": [["O to 2 Al; C to 1 Al and 1 Cu; O to 1 Al", 0.0], ["O to 1 Al (×2); C to 1 Al and 1 Cu", 0.23], ["O to 1 Al (×2); C to 1 Al and 1 Cu; F to 1 Al", 0.47]], "structure_Å": "O1 0.00 0.00 0.72; C2 0.88 -0.63 1.59; C3 2.24 -0.45 1.37; F4 3.04 -0.92 2.40; C5 0.30 -1.45 2.61; H6 0.96 -1.78 3.41; C7 -0.99 -1.90 2.59; O8 -1.90 -1.71 1.65; C9 -1.52 -2.78 3.72; F10 -1.91 -3.99 3.24; F11 -2.60 -2.21 4.30; F12 -0.60 -3.00 4.68; Al(s) 0.17 1.56 -0.48; Al(s) -1.64 -0.81 0.12; Cu(s) 2.65 -1.87 -0.28; Al(s) 3.01 0.78 -0.04"}, "run_times": ["a search for a fragment's poses with the learned potential PET-MAD (108 atoms): 1,354 s on 16 vCPUs (AMD EPYC).", "relaxations with a learned potential, and not DFT (108 atoms): 36 s on one shared H100.", "rev-vdW-DF2 relaxation of a slab, 5 runs (96 to 108 atoms): 142 to 361 s each on 16 vCPUs (AMD EPYC, Intel Xeon).", "rev-vdW-DF2 single point on a slab, with a search for lower electronic states, 3 runs (96 to 108 atoms): 40 to 261 s each on 16 vCPUs (Intel Xeon).", "r²SCAN+rVV10 single point on a slab, with a search for lower electronic states, 2 runs (96 to 108 atoms): 121 to 136 s each on 16 vCPUs (AMD EPYC, Intel Xeon).", "optB88-vdW single point on a slab, with a search for lower electronic states, 2 runs (96 to 108 atoms): 31 to 55 s each on 16 vCPUs (AMD EPYC, Intel Xeon).", "RPBE single point on a slab, with a search for lower electronic states, 2 runs (96 to 108 atoms): 27 to 164 s each on 16 vCPUs (AMD EPYC, Intel Xeon).", "rev-vdW-DF2 force constants of an adsorbate by finite differences in the DFT code, 2 runs (108 atoms): 1,681 to 2,055 s each on 16 vCPUs (Intel Xeon)."]}